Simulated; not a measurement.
{"formula": "CuB2S4O16", "space_group": "P-1", "property": "electric field gradients and quadrupole couplings", "method": {"name": "r²SCAN", "program": "dft", "known_error": "In our tests on 74 crystals, none a known magnet or with a U, 83 quadrupole couplings lay typically 10% from the measured ones, but small ones can be far off, and in four salts with nearly degenerate d orbitals Fe's Mössbauer splittings were mostly 1.6 to 3 times too large."}, "notes": ["The gradients are for atoms at rest. Vzz is the tensor's principal value of largest size. A coupling is the size of eQVzz/h, for the isotope's tabulated quadrupole moment Q (Stone, IAEA, INDC(NDS)-0833, 2021). A site's number counts its element's sites in the structure's order.", "The gradients are those of the magnetic state, whose order, uneven filling of the orbitals or slight distortion can give a site a gradient or an asymmetry that the structure's symmetry forbids. Where it makes a site's atoms differ, the largest is given. An NQR line leaves out the hyperfine field of that order, which would split it.", "The remaining notes are on the crystal's structure and ground state.", "r²SCAN can choose the wrong magnetic order, or give one to a crystal that really has none."], "caution": "Some of these results are doubtful; see the notes after them.", "structure": {"cell": {"a": 5.309, "b": 7.207, "c": 7.932, "alpha": 73.2, "beta": 70.86, "gamma": 85.66}, "sites": [["Cu", "1a", 0, 0, 0], ["B", "2i", 0.0985, 0.2752, 0.4644], ["S", "2i", 0.0918, 0.4208, 0.7501], ["S", "2i", 0.2815, 0.9918, 0.2945], ["O", "2i", 0.0909, 0.0721, 0.1967], ["O", "2i", 0.0818, 0.7349, 0.1046], ["O", "2i", 0.1076, 0.4229, 0.2923], ["O", "2i", 0.1795, 0.7942, 0.4336], ["O", "2i", 0.215, 0.3554, 0.5731], ["O", "2i", 0.282, 0.1203, 0.4174], ["O", "2i", 0.299, 0.4906, 0.7921], ["O", "2i", 0.4522, 0.033, 0.8125]], "relaxed_in": "r²SCAN", "starting_structure": "a measured one from the Crystallography Open Database"}, "values": {"sites": {"Cu": {"Vzz_1e21_V_per_m2": -18.7, "asymmetry": 0.23, "Vzz_axis": "at 84° to its shortest bond (to O)", "isotope": "63Cu", "quadrupole_coupling_size_MHz": 99.3, "highest_NQR_line_MHz": 50.1}, "B": {"Vzz_1e21_V_per_m2": 0.29, "asymmetry": 0.18, "isotope": "11B", "quadrupole_coupling_size_MHz": 0.283, "highest_NQR_line_MHz": 0.142}, "S1": {"Vzz_1e21_V_per_m2": -6.64, "asymmetry": 0.85, "isotope": "33S", "quadrupole_coupling_size_MHz": 11.1, "highest_NQR_line_MHz": 6.2}, "S2": {"Vzz_1e21_V_per_m2": -5.58, "asymmetry": 0.47, "isotope": "33S", "quadrupole_coupling_size_MHz": 9.36, "highest_NQR_line_MHz": 4.85}, "O1": {"Vzz_1e21_V_per_m2": 13.9, "asymmetry": 0.23, "isotope": "17O", "quadrupole_coupling_size_MHz": 8.57, "highest_NQR_line_MHz": 2.55}, "O2": {"Vzz_1e21_V_per_m2": 14.1, "asymmetry": 0.39, "isotope": "17O", "quadrupole_coupling_size_MHz": 8.73, "highest_NQR_line_MHz": 2.55}, "O3": {"Vzz_1e21_V_per_m2": 16.4, "asymmetry": 0.44, "isotope": "17O", "quadrupole_coupling_size_MHz": 10.2, "highest_NQR_line_MHz": 2.94}, "O4": {"Vzz_1e21_V_per_m2": 16.3, "asymmetry": 0.36, "isotope": "17O", "quadrupole_coupling_size_MHz": 10.1, "highest_NQR_line_MHz": 2.96}, "O5": {"Vzz_1e21_V_per_m2": 16.2, "asymmetry": 0.3, "isotope": "17O", "quadrupole_coupling_size_MHz": 10.0, "highest_NQR_line_MHz": 2.96}, "O6": {"Vzz_1e21_V_per_m2": 16.3, "asymmetry": 0.38, "isotope": "17O", "quadrupole_coupling_size_MHz": 10.1, "highest_NQR_line_MHz": 2.95}, "O7": {"Vzz_1e21_V_per_m2": 11.8, "asymmetry": 0.06, "isotope": "17O", "quadrupole_coupling_size_MHz": 7.28, "highest_NQR_line_MHz": 2.18}, "O8": {"Vzz_1e21_V_per_m2": 13.2, "asymmetry": 0.04, "isotope": "17O", "quadrupole_coupling_size_MHz": 8.18, "highest_NQR_line_MHz": 2.45}}}, "ground_state": {"method": "r²SCAN", "program": "dft", "energy_above_hull_meV_per_atom": 0, "magnetic_order": "ferromagnetic", "kind_of_order_is_decided_in_this_method": false}, "notes_on_the_results": {"notes": ["By Löwdin's projections, Cu's d orbitals hold 9.21 electrons, and dxy + dx²−y² − (dxz + dyz)/2 − dz² is −0.69, with z along the axis of Vzz. These counts move charge from anions to cations, so they compare only between sites with like neighbours, and to about 0.03 electron. A positive imbalance makes Vzz more positive, but uneven p orbitals, which aren't counted, often outweigh it.", "Where the asymmetry is near 1, Vzz's sign and axis say little.", "The remaining notes are on the crystal's structure and ground state.", "The magnetic order is undecided, since the lowest states are too close to rank with confidence.", "Without a U, the gap in r²SCAN of a compound with moments on an open d shell can be several times too narrow."]}, "run_times": {"this_property": ["r²SCAN single point with electric field gradients (23 atoms, 168 k-points, spin-polarised): 33 s on 16 vCPUs (AMD EPYC).", "r²SCAN single point (23 atoms, 168 k-points, spin-polarised): 86 s on 16 vCPUs (Intel Xeon).", "Together these used 32 vCPU-minutes."]}}